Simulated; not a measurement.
{"formula": "CoO2", "space_group": "Pnnm", "property": "plasma frequency and Fermi velocity", "method": {"name": "r²SCAN+U (U = 2.3 eV on Co)", "program": "The DFT code and BoltzTraP2 26.3.1", "known_error": "In our tests on 28 metals, its plasma frequencies missed the measured ones by 13% in the median and were mostly too high, most of all in the magnets Fe and FeSn, at 1.7 and 2.6 times the measured."}, "notes": ["BoltzTraP2 interpolated the bands from 4356 irreducible k-points. The sums over the Fermi surface are at 300 K, without spin–orbit coupling. The plasma frequency is Drude's, unscreened. All electrons are taken to have one mean free path λ, which isn't calculated. Correlations that make electrons heavier are left out.", "These figures depend on the U, and this method can leave a real Mott insulator metallic.", "These are the figures of the magnetic order that is given, and can change much with that order.", "The remaining notes are on the crystal's structure and ground state.", "r²SCAN+U can choose the wrong magnetic order, or give one to a crystal that really has none."], "caution": "Some of these results are doubtful; see the notes after them.", "structure": {"cell": {"a": 3.951, "b": 4.491, "c": 2.824}, "sites": [["Co", "2a", 0, 0, 0], ["O", "4g", 0.241, 0.3546, 0]], "relaxed_in": "r²SCAN+U (U = 2.3 eV on Co)", "starting_structure": "a calculated one from the Open Quantum Materials Database"}, "values": {"plasma_frequency_eV": 0.54, "rms_fermi_velocity_1e5_m_per_s": 2.25, "resistivity_times_mean_free_path_1e-16_ohm_m2": 397, "lowest_plasma_frequency_eV": 0.34, "highest_plasma_frequency_eV": 0.8, "resistivity_times_mean_free_path_along_best_axis_1e-16_ohm_m2": 201, "resistivity_times_mean_free_path_along_worst_axis_1e-16_ohm_m2": 786, "spin_polarisation_of_current_percent": -100}, "ground_state": {"method": "r²SCAN+U", "program": "dft", "energy_above_hull_meV_per_atom": 128, "magnetic_order": "ferromagnetic"}, "notes_on_the_results": {"notes": ["The plasma frequency is 0.80 eV along a, 0.35 along b and 0.34 along c, with a root mean square of 0.54.", "The resistivity times λ is 201 × 10⁻¹⁶ Ω m² along a, 762 along c and 786 along b, with a harmonic mean of 397.", "The mean plasma frequency is 0.00 eV for the majority spin and 0.54 eV for the minority spin, which add in squares. In these sums the two spins have 0.00 and 0.02 states per eV and atom. With one relaxation time, the current's spin polarisation is 100%, in favour of the minority spin.", "In this method it has few carriers, whose number rests on a slight overlap of the bands, so these figures are only rough.", "The remaining notes are on the crystal's structure and ground state.", "The crystal's relaxation began in space group P4_2/mnm with 6 atoms in the primitive cell, and didn't keep that symmetry.", "The crystal comes out as a metal with its U, which suits insulators: a U favours moments, and an order of charges or orbitals that would open a gap can be missed."]}, "run_times": {"this_property": ["r²SCAN+U single point with band energies, 11 runs (6 atoms, 1,728 k-points, spin-polarised): from 6 s (bands at 320 k-points) to 28 s (bands at 810 k-points) on 16 vCPUs, summing to 2.6 min.", "BoltzTraP2, band interpolation and Boltzmann transport, 3 runs (6 atoms, 4 bands): from 5 s (250 irreducible k-points) to 21 s (1,620 irreducible k-points) on 4 vCPUs, summing to 32 s.", "BoltzTraP2, band interpolation and Boltzmann transport (6 atoms, 4 bands, 4,356 irreducible k-points): 95 s on 32 vCPUs (AMD EPYC).", "Together these used 95 vCPU-minutes."]}}